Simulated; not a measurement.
{"formula": "Mg3AgGa4", "space_group": "Immm", "property": "relaxed structure and formation energy", "method": {"name": "r²SCAN", "program": "dft", "known_error": "On alloys and other crystals with few anions or none in our tests, it missed measured formation enthalpies by 0.05 eV per atom and volumes by 1.5% on average. Its competing phases and elements may have used any of our builds. Put on one zero, their energies agreed within 0.13 meV per atom in nine of ten, but about one magnetic run in fifty ended in another state."}, "notes": ["A learned potential took the relaxation's first steps, and DFT finished it. No distortion of lower symmetry was looked for, except any that an order of spins or orbitals brings, so the crystal may be unstable against one.", "The hull is built from a list of measured and predicted phases of these elements, in the same method. Most of those were relaxed by a learned potential and then loosely by DFT, which in a few left the potential's cell as it was.", "In our tests the cohesive energies of 22 transition metals missed by 0.4 eV per atom on average, and a compound carries its elements' errors in proportion.", "The states at the Fermi level are averaged over about 0.1 eV.", "A label such as Mg1 counts that element's sites, in the structure's order.", "The formation energy is relative to hcp Mg, fcc Ag and α-Ga.", "Our list of phases has no other structure of this formula, so none was compared."], "values": {"formation_energy_eV_per_atom": -0.068, "energy_above_hull_meV_per_atom": 97, "cohesive_energy_eV_per_atom": 2.49, "band_gap_eV": 0.0, "states_at_fermi_level_per_eV_per_atom": 0.29, "unenhanced_sommerfeld_coefficient_mJ_per_K2_per_mol_of_atoms": 0.69, "density_g_per_cm3": 5.07, "volume_Å3_per_atom": 18.81, "magnetic_order": "none", "dimensions_of_bonding": 3, "is_polar": false, "nearest_neighbours_Å": {"Ag–Ga": 2.62, "Mg–Ga": 2.82}, "neighbours": {"Mg1": "8 Ga at 3.01 Å, 2 Mg at 3.11 Å and 4 Ag at 3.14 Å", "Mg2": "6 Ga (2 at 2.82 and 4 at 2.87 Å) and 6 Mg (2 at 3.11 and 4 at 3.19 Å)", "Ag": "4 Ga at 2.62 Å, 2 Ag at 3.11 Å and 4 Mg at 3.14 Å", "Ga": "1 Ag at 2.62 Å, 4 Ga (1 at 2.63, 1 at 2.83 and 2 at 3.11 Å) and 5 Mg (1 at 2.82, 2 at 2.87 and 2 at 3.01 Å)"}, "lowest_mixture_of_other_formulas": [{"formula": "MgGa2", "space_group": "P6_3/mmc", "share_of_atoms": 0.75, "formation_energy_eV_per_atom": -0.149, "structure_is_from": "the Materials Project"}, {"formula": "MgAg", "space_group": "Pm-3m", "share_of_atoms": 0.25, "formation_energy_eV_per_atom": -0.211, "structure_is_from": "the Materials Project"}], "energy_above_that_mixture_meV_per_atom": 97}, "structure": {"cell": {"a": 3.11, "b": 5.463, "c": 17.722}, "sites": [["Mg", "2a", 0, 0, 0], ["Mg", "4j", 0.5, 0, 0.2653], ["Ag", "2c", 0.5, 0.5, 0], ["Ga", "8l", 0, 0.2589, 0.3753]], "relaxed_in": "r²SCAN", "before_relaxation": {"source": "a calculated one from the Alexandria database", "space_group": "Immm", "cell": {"a": 3.092, "b": 5.504, "c": 18.195}, "sites": [["Mg", "2a", 0, 0, 0], ["Mg", "4j", 0.5, 0, 0.264], ["Ag", "2c", 0.5, 0.5, 0], ["Ga", "8l", 0, 0.2571, 0.3752]]}}, "notes_on_the_results": {"notes": ["No moments survive from a start with parallel spins."]}, "run_times": {"relaxation_and_ground_state": ["The learned potential PET-MAD, first guess at the structure, which DFT may not use (8 atoms): 17 s on 4 vCPUs (AMD EPYC).", "r²SCAN single point, 4 runs (8 atoms): from 9 s (240 k-points, light settings) to 19 s (784 k-points) on 4 vCPUs (AMD EPYC), summing to 54 s.", "r²SCAN relaxation, 2 runs (8 atoms): 12 s (288 k-points, 10 steps) and 19 s (784 k-points, 8 steps) on 16 vCPUs (AMD EPYC).", "r²SCAN single point with band energies (8 atoms, 320 k-points, bands at 286 k-points): 10 s on 16 vCPUs (AMD EPYC).", "Together these used 16 vCPU-minutes."]}}